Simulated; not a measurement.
{"series": "Selective deposition: each inhibitor on hydroxylated monoclinic HfO₂(-111), with 2.3 terminal OH and 2.3 bridging OH per nm²", "what_changes": "the inhibitor", "about": "These values are gathered from the members' own records, and the series may have further members that aren't given here. A pair of members is compared in the methods that have both. The methods disagree on it if two put it in opposite orders, each by more than any stated margin, and it's otherwise too close to tell if one is within that margin. Signs are counted likewise. A percentage is null where the mean size is within the margin. Agreement between methods doesn't show that they're right.", "quantities": [{"quantity": "the whole molecule's adsorption energy, in eV", "methods_and_checks": ["Plane-wave PAW DFT on slabs in the DFT code. Learned potentials proposed the structures, r²SCAN+rVV10 converged them, and any other method is a single point on those. Energies have no zero-point terms. The fastest of the searched reactions is taken for each member, by transition-state theory at 250 °C and 10 Pa, so its sort can change along the series. No rate can exceed the gas's collisions with a site. A star marks what is bound to the surface, and an amorphous face is one small patch, whose sites may not be typical. A product can fall back until its by-product leaves, or until a further step uses it up, which is assumed to take a second. An H atom that splits off an arriving molecule on a metal is assumed not to return. This method's transition states missed our check against measurements: r²SCAN+rVV10 put 18 of 19, mostly of small molecules on silicon and metals, lower against the gas than experiments do, and was off by 0.38 eV on average (76% of their mean size, or 3.7 decades in a rate at 250 °C), and rev-vdW-DF2 by 0.30 eV (59%). A second check judged r²SCAN+rVV10's mean errors by pass marks that we fixed beforehand. Its measurements are mostly of small molecules, and its desorptions mostly of weakly bound ones, near 200 K. The 55 free-energy barriers to desorption from metals were 22% off, mostly too high, which passes, but is no better than guessing one value for all (rev-vdW-DF2 was 30% off, mostly too low, and misses). Without Au and Ag r²SCAN+rVV10's error is 32%, which would miss. The 31 on bare oxides and graphite were 18% off, which passes (rev-vdW-DF2 was 29% off, and misses). The 20 prefactors of desorption were 1.5 decades off, mostly too high, which only just passes, but is no better than guessing one value for all. The 16 free-energy barriers to a first reaction on metals were 26% off, mostly too low, which misses (rev-vdW-DF2 was 26% off, mostly too low, and misses). The 14 free-energy barriers to a layer's decomposition on metals were 51% off, mostly too high, which misses, and is no better than guessing one value for all (rev-vdW-DF2 was 50% off, and misses). The worst was four times too high, in a perfect layer that left its fragments no free site, and 3 more layers gave no value. The 10 chances that a precursor reacts at a collision were 4.2 decades off, too high in 8, which misses, and is no better than guessing one value for all (rev-vdW-DF2 was 4.0 decades off, too high in 8, and misses). About half of those references are our estimates from the dose that saturates a face, whereas the calculation is for its best site. The 12 chances that H₂ or CH₄ reacts at a collision with a metal were 1.6 decades off, too high in 12, which passes (rev-vdW-DF2 was 1.0 decades off, too high in 10, and passes). The 43 full layers' densities were 27% off, which misses. On metals the outcome was right for 42 of 43 molecules that react on heating, and 18 of 27 that leave whole, which misses. Another 5 of its slowest cases hadn't ended. No rate was checked for a precursor of Mo, Ru or Hf, on a native oxide, or for any precursor on a layer. These are calculated steps on ideal slabs, and no forecast of whether or where a film grows, even where the methods agree. A rule that we built on such steps called 22 of 50 published cases of selective deposition rightly (44%), where always saying “no selectivity” gets 25."], "members": [{"member": "BuSH [butanethiol]", "r²SCAN+rVV10": -1.26, "rev-vdW-DF2": -1.06, "optB88-vdW": -1.25, "HSE06-D3(BJ)": -1.35, "ωB97M-V": -1.27}, {"member": "SiMe₃(NMe₂) [(dimethylamino)trimethylsilane]", "r²SCAN+rVV10": -1.25, "rev-vdW-DF2": -0.98, "optB88-vdW": -1.22, "HSE06-D3(BJ)": -1.32, "ωB97M-V": -1.33}, {"member": "aniline", "r²SCAN+rVV10": -1.69, "rev-vdW-DF2": -1.47, "optB88-vdW": -1.66, "HSE06-D3(BJ)": -1.76, "ωB97M-V": -1.82}], "agreement": {"margin": 0.03, "all methods": {"on_each_member's_sign": {"agree": 3, "disagree": 0}, "on_each_pair's_order": {"agree": 2, "disagree": 1}}, "rev-vdW-DF2 against r²SCAN+rVV10": {"on_each_member's_sign": {"agree": 3, "disagree": 0}, "on_each_pair's_order": {"agree": 2, "disagree": 0, "too_close_to_tell": 1}, "mean_difference": 0.23, "mean_absolute_difference_as_percent_of_the_mean_size": 16.4, "mean_absolute_difference_in_changes_between_members_as_percent_of_their_mean_size": 15.9}, "optB88-vdW against r²SCAN+rVV10": {"on_each_member's_sign": {"agree": 3, "disagree": 0}, "on_each_pair's_order": {"agree": 2, "disagree": 0, "too_close_to_tell": 1}, "mean_difference": 0.0233, "mean_absolute_difference_as_percent_of_the_mean_size": 1.7, "mean_absolute_difference_in_changes_between_members_as_percent_of_their_mean_size": 4.5}, "HSE06-D3(BJ) against r²SCAN+rVV10": {"on_each_member's_sign": {"agree": 3, "disagree": 0}, "on_each_pair's_order": {"agree": 2, "disagree": 0, "too_close_to_tell": 1}, "mean_difference": -0.0767, "mean_absolute_difference_as_percent_of_the_mean_size": 5.5, "mean_absolute_difference_in_changes_between_members_as_percent_of_their_mean_size": 4.5}, "ωB97M-V against r²SCAN+rVV10": {"on_each_member's_sign": {"agree": 3, "disagree": 0}, "on_each_pair's_order": {"agree": 2, "disagree": 0, "too_close_to_tell": 1}, "mean_difference": -0.0733, "mean_absolute_difference_as_percent_of_the_mean_size": 5.2, "mean_absolute_difference_in_changes_between_members_as_percent_of_their_mean_size": 27.3}}}, {"quantity": "the energy of the fastest reaction's top, from the reactants, in eV", "methods_and_checks": ["Plane-wave PAW DFT on slabs in the DFT code. Learned potentials proposed the structures, r²SCAN+rVV10 converged them, and any other method is a single point on those. Energies have no zero-point terms. The fastest of the searched reactions is taken for each member, by transition-state theory at 250 °C and 10 Pa, so its sort can change along the series. No rate can exceed the gas's collisions with a site. A star marks what is bound to the surface, and an amorphous face is one small patch, whose sites may not be typical. A product can fall back until its by-product leaves, or until a further step uses it up, which is assumed to take a second. An H atom that splits off an arriving molecule on a metal is assumed not to return. This method's transition states missed our check against measurements: r²SCAN+rVV10 put 18 of 19, mostly of small molecules on silicon and metals, lower against the gas than experiments do, and was off by 0.38 eV on average (76% of their mean size, or 3.7 decades in a rate at 250 °C), and rev-vdW-DF2 by 0.30 eV (59%). A second check judged r²SCAN+rVV10's mean errors by pass marks that we fixed beforehand. Its measurements are mostly of small molecules, and its desorptions mostly of weakly bound ones, near 200 K. The 55 free-energy barriers to desorption from metals were 22% off, mostly too high, which passes, but is no better than guessing one value for all (rev-vdW-DF2 was 30% off, mostly too low, and misses). Without Au and Ag r²SCAN+rVV10's error is 32%, which would miss. The 31 on bare oxides and graphite were 18% off, which passes (rev-vdW-DF2 was 29% off, and misses). The 20 prefactors of desorption were 1.5 decades off, mostly too high, which only just passes, but is no better than guessing one value for all. The 16 free-energy barriers to a first reaction on metals were 26% off, mostly too low, which misses (rev-vdW-DF2 was 26% off, mostly too low, and misses). The 14 free-energy barriers to a layer's decomposition on metals were 51% off, mostly too high, which misses, and is no better than guessing one value for all (rev-vdW-DF2 was 50% off, and misses). The worst was four times too high, in a perfect layer that left its fragments no free site, and 3 more layers gave no value. The 10 chances that a precursor reacts at a collision were 4.2 decades off, too high in 8, which misses, and is no better than guessing one value for all (rev-vdW-DF2 was 4.0 decades off, too high in 8, and misses). About half of those references are our estimates from the dose that saturates a face, whereas the calculation is for its best site. The 12 chances that H₂ or CH₄ reacts at a collision with a metal were 1.6 decades off, too high in 12, which passes (rev-vdW-DF2 was 1.0 decades off, too high in 10, and passes). The 43 full layers' densities were 27% off, which misses. On metals the outcome was right for 42 of 43 molecules that react on heating, and 18 of 27 that leave whole, which misses. Another 5 of its slowest cases hadn't ended. No rate was checked for a precursor of Mo, Ru or Hf, on a native oxide, or for any precursor on a layer. These are calculated steps on ideal slabs, and no forecast of whether or where a film grows, even where the methods agree. A rule that we built on such steps called 22 of 50 published cases of selective deposition rightly (44%), where always saying “no selectivity” gets 25."], "members": [{"member": "BuSH [butanethiol]", "note": "OH* + BuSH → SBu* + H₂O. In r²SCAN+rVV10 its products lie 0.53 eV above that top, which can matter more to its rate.", "r²SCAN+rVV10": -0.8, "rev-vdW-DF2": -0.59, "optB88-vdW": -0.73, "HSE06-D3(BJ)": -0.9, "ωB97M-V": -0.66}, {"member": "SiMe₃(NMe₂) [(dimethylamino)trimethylsilane]", "note": "O–H* + SiMe₃(NMe₂) → O–SiMe₃* + HNMe₂.", "r²SCAN+rVV10": -0.44, "rev-vdW-DF2": -0.19, "optB88-vdW": -0.43, "HSE06-D3(BJ)": -0.55, "ωB97M-V": -0.49}, {"member": "aniline", "note": "OH* + aniline → NHPh* + H₂O. Its top has no imaginary vibration among the atoms that were moved, so it's very flat, or needs more of the face to move. In r²SCAN+rVV10 its products lie 0.71 eV above that top, which can matter more to its rate. Another reaction is quicker, but mostly turns back (aniline → NHPh* + H*, by N–H scission).", "r²SCAN+rVV10": -0.52, "rev-vdW-DF2": -0.35, "optB88-vdW": -0.47, "HSE06-D3(BJ)": -0.6, "ωB97M-V": -0.5}], "agreement": {"margin": 0.03, "all methods": {"on_each_member's_sign": {"agree": 3, "disagree": 0}, "on_each_pair's_order": {"agree": 2, "disagree": 0, "too_close_to_tell": 1}}, "rev-vdW-DF2 against r²SCAN+rVV10": {"on_each_member's_sign": {"agree": 3, "disagree": 0}, "on_each_pair's_order": {"agree": 3, "disagree": 0}, "mean_difference": 0.21, "mean_absolute_difference_as_percent_of_the_mean_size": 35.8, "mean_absolute_difference_in_changes_between_members_as_percent_of_their_mean_size": 22.2}, "optB88-vdW against r²SCAN+rVV10": {"on_each_member's_sign": {"agree": 3, "disagree": 0}, "on_each_pair's_order": {"agree": 3, "disagree": 0}, "mean_difference": 0.0433, "mean_absolute_difference_as_percent_of_the_mean_size": 7.4, "mean_absolute_difference_in_changes_between_members_as_percent_of_their_mean_size": 16.7}, "HSE06-D3(BJ) against r²SCAN+rVV10": {"on_each_member's_sign": {"agree": 3, "disagree": 0}, "on_each_pair's_order": {"agree": 3, "disagree": 0}, "mean_difference": -0.0967, "mean_absolute_difference_as_percent_of_the_mean_size": 16.5, "mean_absolute_difference_in_changes_between_members_as_percent_of_their_mean_size": 8.3}, "ωB97M-V against r²SCAN+rVV10": {"on_each_member's_sign": {"agree": 3, "disagree": 0}, "on_each_pair's_order": {"agree": 2, "disagree": 0, "too_close_to_tell": 1}, "mean_difference": 0.0367, "mean_absolute_difference_as_percent_of_the_mean_size": 11.9, "mean_absolute_difference_in_changes_between_members_as_percent_of_their_mean_size": 52.8}}}, {"quantity": "the fastest reaction's barrier from the bound molecule, in eV", "methods_and_checks": ["Plane-wave PAW DFT on slabs in the DFT code. Learned potentials proposed the structures, r²SCAN+rVV10 converged them, and any other method is a single point on those. Energies have no zero-point terms. The fastest of the searched reactions is taken for each member, by transition-state theory at 250 °C and 10 Pa, so its sort can change along the series. No rate can exceed the gas's collisions with a site. A star marks what is bound to the surface, and an amorphous face is one small patch, whose sites may not be typical. A product can fall back until its by-product leaves, or until a further step uses it up, which is assumed to take a second. An H atom that splits off an arriving molecule on a metal is assumed not to return. This method's transition states missed our check against measurements: r²SCAN+rVV10 put 18 of 19, mostly of small molecules on silicon and metals, lower against the gas than experiments do, and was off by 0.38 eV on average (76% of their mean size, or 3.7 decades in a rate at 250 °C), and rev-vdW-DF2 by 0.30 eV (59%). A second check judged r²SCAN+rVV10's mean errors by pass marks that we fixed beforehand. Its measurements are mostly of small molecules, and its desorptions mostly of weakly bound ones, near 200 K. The 55 free-energy barriers to desorption from metals were 22% off, mostly too high, which passes, but is no better than guessing one value for all (rev-vdW-DF2 was 30% off, mostly too low, and misses). Without Au and Ag r²SCAN+rVV10's error is 32%, which would miss. The 31 on bare oxides and graphite were 18% off, which passes (rev-vdW-DF2 was 29% off, and misses). The 20 prefactors of desorption were 1.5 decades off, mostly too high, which only just passes, but is no better than guessing one value for all. The 16 free-energy barriers to a first reaction on metals were 26% off, mostly too low, which misses (rev-vdW-DF2 was 26% off, mostly too low, and misses). The 14 free-energy barriers to a layer's decomposition on metals were 51% off, mostly too high, which misses, and is no better than guessing one value for all (rev-vdW-DF2 was 50% off, and misses). The worst was four times too high, in a perfect layer that left its fragments no free site, and 3 more layers gave no value. The 10 chances that a precursor reacts at a collision were 4.2 decades off, too high in 8, which misses, and is no better than guessing one value for all (rev-vdW-DF2 was 4.0 decades off, too high in 8, and misses). About half of those references are our estimates from the dose that saturates a face, whereas the calculation is for its best site. The 12 chances that H₂ or CH₄ reacts at a collision with a metal were 1.6 decades off, too high in 12, which passes (rev-vdW-DF2 was 1.0 decades off, too high in 10, and passes). The 43 full layers' densities were 27% off, which misses. On metals the outcome was right for 42 of 43 molecules that react on heating, and 18 of 27 that leave whole, which misses. Another 5 of its slowest cases hadn't ended. No rate was checked for a precursor of Mo, Ru or Hf, on a native oxide, or for any precursor on a layer. These are calculated steps on ideal slabs, and no forecast of whether or where a film grows, even where the methods agree. A rule that we built on such steps called 22 of 50 published cases of selective deposition rightly (44%), where always saying “no selectivity” gets 25."], "members": [{"member": "BuSH [butanethiol]", "note": "OH* + BuSH → SBu* + H₂O. In r²SCAN+rVV10 its products lie 0.53 eV above that top, which can matter more to its rate.", "r²SCAN+rVV10": 0.45, "rev-vdW-DF2": 0.47, "optB88-vdW": 0.52, "HSE06-D3(BJ)": 0.46, "ωB97M-V": 0.6}, {"member": "SiMe₃(NMe₂) [(dimethylamino)trimethylsilane]", "note": "O–H* + SiMe₃(NMe₂) → O–SiMe₃* + HNMe₂.", "r²SCAN+rVV10": 0.81, "rev-vdW-DF2": 0.79, "optB88-vdW": 0.79, "HSE06-D3(BJ)": 0.77, "ωB97M-V": 0.84}, {"member": "aniline", "note": "OH* + aniline → NHPh* + H₂O. Its top has no imaginary vibration among the atoms that were moved, so it's very flat, or needs more of the face to move. In r²SCAN+rVV10 its products lie 0.71 eV above that top, which can matter more to its rate. Another reaction is quicker, but mostly turns back (aniline → NHPh* + H*, by N–H scission).", "r²SCAN+rVV10": 1.17, "rev-vdW-DF2": 1.12, "optB88-vdW": 1.18, "HSE06-D3(BJ)": 1.16, "ωB97M-V": 1.32}], "agreement": {"margin": 0.03, "all methods": {"on_each_member's_sign": {"agree": 3, "disagree": 0}, "on_each_pair's_order": {"agree": 3, "disagree": 0}}, "rev-vdW-DF2 against r²SCAN+rVV10": {"on_each_member's_sign": {"agree": 3, "disagree": 0}, "on_each_pair's_order": {"agree": 3, "disagree": 0}, "mean_difference": -0.0167, "mean_absolute_difference_as_percent_of_the_mean_size": 3.7, "mean_absolute_difference_in_changes_between_members_as_percent_of_their_mean_size": 9.7}, "optB88-vdW against r²SCAN+rVV10": {"on_each_member's_sign": {"agree": 3, "disagree": 0}, "on_each_pair's_order": {"agree": 3, "disagree": 0}, "mean_difference": 0.02, "mean_absolute_difference_as_percent_of_the_mean_size": 4.1, "mean_absolute_difference_in_changes_between_members_as_percent_of_their_mean_size": 12.5}, "HSE06-D3(BJ) against r²SCAN+rVV10": {"on_each_member's_sign": {"agree": 3, "disagree": 0}, "on_each_pair's_order": {"agree": 3, "disagree": 0}, "mean_difference": -0.0133, "mean_absolute_difference_as_percent_of_the_mean_size": 2.5, "mean_absolute_difference_in_changes_between_members_as_percent_of_their_mean_size": 6.9}, "ωB97M-V against r²SCAN+rVV10": {"on_each_member's_sign": {"agree": 3, "disagree": 0}, "on_each_pair's_order": {"agree": 3, "disagree": 0}, "mean_difference": 0.11, "mean_absolute_difference_as_percent_of_the_mean_size": 13.6, "mean_absolute_difference_in_changes_between_members_as_percent_of_their_mean_size": 16.7}}}, {"quantity": "the fastest reaction's effective free-energy barrier G at 250 °C and 10 Pa, in eV, such that its rate for a site is (kT/h) exp(−G/kT)", "methods_and_checks": ["Plane-wave PAW DFT on slabs in the DFT code. Learned potentials proposed the structures, r²SCAN+rVV10 converged them, and any other method is a single point on those. Energies have no zero-point terms. The fastest of the searched reactions is taken for each member, by transition-state theory at 250 °C and 10 Pa, so its sort can change along the series. No rate can exceed the gas's collisions with a site. A star marks what is bound to the surface, and an amorphous face is one small patch, whose sites may not be typical. A product can fall back until its by-product leaves, or until a further step uses it up, which is assumed to take a second. An H atom that splits off an arriving molecule on a metal is assumed not to return. This method's transition states missed our check against measurements: r²SCAN+rVV10 put 18 of 19, mostly of small molecules on silicon and metals, lower against the gas than experiments do, and was off by 0.38 eV on average (76% of their mean size, or 3.7 decades in a rate at 250 °C), and rev-vdW-DF2 by 0.30 eV (59%). A second check judged r²SCAN+rVV10's mean errors by pass marks that we fixed beforehand. Its measurements are mostly of small molecules, and its desorptions mostly of weakly bound ones, near 200 K. The 55 free-energy barriers to desorption from metals were 22% off, mostly too high, which passes, but is no better than guessing one value for all (rev-vdW-DF2 was 30% off, mostly too low, and misses). Without Au and Ag r²SCAN+rVV10's error is 32%, which would miss. The 31 on bare oxides and graphite were 18% off, which passes (rev-vdW-DF2 was 29% off, and misses). The 20 prefactors of desorption were 1.5 decades off, mostly too high, which only just passes, but is no better than guessing one value for all. The 16 free-energy barriers to a first reaction on metals were 26% off, mostly too low, which misses (rev-vdW-DF2 was 26% off, mostly too low, and misses). The 14 free-energy barriers to a layer's decomposition on metals were 51% off, mostly too high, which misses, and is no better than guessing one value for all (rev-vdW-DF2 was 50% off, and misses). The worst was four times too high, in a perfect layer that left its fragments no free site, and 3 more layers gave no value. The 10 chances that a precursor reacts at a collision were 4.2 decades off, too high in 8, which misses, and is no better than guessing one value for all (rev-vdW-DF2 was 4.0 decades off, too high in 8, and misses). About half of those references are our estimates from the dose that saturates a face, whereas the calculation is for its best site. The 12 chances that H₂ or CH₄ reacts at a collision with a metal were 1.6 decades off, too high in 12, which passes (rev-vdW-DF2 was 1.0 decades off, too high in 10, and passes). The 43 full layers' densities were 27% off, which misses. On metals the outcome was right for 42 of 43 molecules that react on heating, and 18 of 27 that leave whole, which misses. Another 5 of its slowest cases hadn't ended. No rate was checked for a precursor of Mo, Ru or Hf, on a native oxide, or for any precursor on a layer. These are calculated steps on ideal slabs, and no forecast of whether or where a film grows, even where the methods agree. A rule that we built on such steps called 22 of 50 published cases of selective deposition rightly (44%), where always saying “no selectivity” gets 25."], "members": [{"member": "BuSH [butanethiol]", "note": "OH* + BuSH → SBu* + H₂O. In r²SCAN+rVV10 its products lie 0.53 eV above that top, which can matter more to its rate. In r²SCAN+rVV10 that rate is 10^4.0 s⁻¹.", "rev-vdW-DF2": 1.01, "HSE06-D3(BJ)": 0.9, "ωB97M-V": 0.93}, {"member": "SiMe₃(NMe₂) [(dimethylamino)trimethylsilane]", "note": "O–H* + SiMe₃(NMe₂) → O–SiMe₃* + HNMe₂. In r²SCAN+rVV10 that rate is 10^-0.2 s⁻¹.", "r²SCAN+rVV10": 1.38, "rev-vdW-DF2": 1.62, "optB88-vdW": 1.38, "HSE06-D3(BJ)": 1.26, "ωB97M-V": 1.33}, {"member": "aniline", "note": "OH* + aniline → NHPh* + H₂O. Its top has no imaginary vibration among the atoms that were moved, so it's very flat, or needs more of the face to move. In r²SCAN+rVV10 its products lie 0.71 eV above that top, which can matter more to its rate. Another reaction is quicker, but mostly turns back (aniline → NHPh* + H*, by N–H scission). In r²SCAN+rVV10 that rate is 10^-0.4 s⁻¹.", "r²SCAN+rVV10": 1.39, "optB88-vdW": 1.34, "HSE06-D3(BJ)": 1.29, "ωB97M-V": 1.48}]}]}